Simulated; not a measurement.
{"formula": "Zr5Rh2Al4", "space_group": "Pbam", "property": "relaxed structure and formation energy", "method": {"name": "r²SCAN", "program": "dft", "known_error": "On alloys and other crystals with few anions or none in our tests, it missed measured formation enthalpies by 0.05 eV per atom and volumes by 1.5% on average. Its competing phases and elements may have used any of our builds. Put on one zero, their energies agreed within 0.13 meV per atom in nine of ten, but about one magnetic run in fifty ended in another state."}, "notes": ["A learned potential took the relaxation's first steps, and DFT finished it. No distortion of lower symmetry was looked for, except any that an order of spins or orbitals brings, so the crystal may be unstable against one.", "The hull is built from a list of measured and predicted phases of these elements, in the same method. Most of those were relaxed by a learned potential and then loosely by DFT, which in a few left the potential's cell as it was.", "In our tests the cohesive energies of 22 transition metals missed by 0.4 eV per atom on average, and a compound carries its elements' errors in proportion.", "The states at the Fermi level are averaged over about 0.1 eV.", "A label such as Zr1 counts that element's sites, in the structure's order.", "The formation energy is relative to ω-Zr (lower in r²SCAN than its usual form), fcc Rh and fcc Al.", "Our list of phases has no other structure of this formula, so none was compared."], "structure": {"cell": {"a": 7.365, "b": 16.82, "c": 3.336}, "sites": [["Zr", "2a", 0, 0, 0], ["Zr", "4g", 0.1304, 0.4237, 0], ["Zr", "4g", 0.2443, 0.2194, 0], ["Rh", "4h", 0.035, 0.3076, 0.5], ["Al", "4h", 0.0723, 0.8501, 0.5], ["Al", "4h", 0.2092, 0.5703, 0.5]], "relaxed_in": "r²SCAN", "before_relaxation": {"source": "a guess, made by putting other elements into another crystal's structure, and relaxing or resizing it with learned potentials", "space_group": "Pbam", "cell": {"a": 7.396, "b": 16.733, "c": 3.304}, "sites": [["Zr", "2a", 0, 0, 0], ["Zr", "4g", 0.1289, 0.4241, 0], ["Zr", "4g", 0.2331, 0.2146, 0], ["Rh", "4h", 0.0293, 0.3066, 0.5], ["Al", "4h", 0.0826, 0.8482, 0.5], ["Al", "4h", 0.2075, 0.5691, 0.5]]}}, "values": {"formation_energy_eV_per_atom": -0.682, "energy_above_hull_meV_per_atom": 40, "cohesive_energy_eV_per_atom": 5.56, "band_gap_eV": 0.0, "states_at_fermi_level_per_eV_per_atom": 0.39, "unenhanced_sommerfeld_coefficient_mJ_per_K2_per_mol_of_atoms": 0.92, "density_g_per_cm3": 6.19, "volume_Å3_per_atom": 18.79, "magnetic_order": "none", "dimensions_of_bonding": 3, "is_polar": false, "nearest_neighbours_Å": {"Zr–Rh": 2.66, "Rh–Al": 2.73, "Zr–Al": 2.96}, "neighbours": {"Zr1": "8 Al (4 at 2.96 and 4 at 3.07 Å) and 4 Zr (2 at 3.01 and 2 at 3.34 Å) [cuboctahedron]", "Zr2": "2 Rh at 2.66 Å (78° apart), 6 Al (2 at 3.01, 2 at 3.02 and 2 at 3.03 Å) and 5 Zr at 3.01 to 3.54 Å", "Zr3": "4 Rh (2 at 2.71 and 2 at 2.75 Å), 6 Al (2 at 3.03, 2 at 3.07 and 2 at 3.10 Å) and 3 Zr (2 at 3.34 and 1 at 3.54 Å)", "Rh": "6 Zr (2 at 2.66, 2 at 2.71 and 2 at 2.75 Å) and 3 Al (1 at 2.73, 1 at 2.77 and 1 at 2.98 Å)", "Al1": "2 Rh at 2.77 and 2.98 Å, 1 Al at 2.99 Å and 8 Zr (2 at 3.02, 4 at 3.07 and 2 at 3.10 Å)", "Al2": "1 Rh at 2.73 Å, 8 Zr (2 at 2.96, 2 at 3.01 and 4 at 3.03 Å) and 1 Al at 2.99 Å"}, "shortest_distances_of_other_pairs_Å": {"Rh–Rh": 3.34}, "lowest_mixture_of_other_formulas": [{"formula": "Zr4Al3", "space_group": "P6/mmm", "share_of_atoms": 0.477, "formation_energy_eV_per_atom": -0.512, "structure_is_from": "the Materials Project"}, {"formula": "ZrRhAl", "space_group": "P-62m", "share_of_atoms": 0.477, "formation_energy_eV_per_atom": -0.918, "structure_is_by_analogy": true}, {"formula": "ZrRh", "space_group": "Pnma", "share_of_atoms": 0.045, "formation_energy_eV_per_atom": -0.871, "structure_is_from": "the Materials Project"}], "energy_above_that_mixture_meV_per_atom": 40}, "notes_on_the_results": {"notes": ["No lower state came from starting with parallel or opposed spins."]}, "run_times": {"relaxation_and_ground_state": ["The learned potential PET-MAD, first guess at the structure, which DFT may not use (22 atoms): 13 s on 4 vCPUs (AMD EPYC).", "r²SCAN single point, 3 runs (22 atoms): from 20 s to 22 s (both of those: 96 k-points, light settings) on 4 vCPUs (AMD EPYC), summing to 64 s.", "r²SCAN single point, 8 runs: from 13 s to 74 s (both of those: 22 atoms, 96 k-points, spin-polarised, light settings) on 16 vCPUs (AMD EPYC), summing to 4.2 min.", "r²SCAN relaxation (22 atoms, 108 k-points, 6 steps): 23 s on 16 vCPUs (AMD EPYC).", "r²SCAN single point with band energies (22 atoms, 120 k-points, bands at 134 k-points): 25 s on 16 vCPUs (AMD EPYC).", "Together these used 86 vCPU-minutes."]}}